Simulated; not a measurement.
{"formula": "RbTlW2O8", "space_group": "P-3m1", "property": "effective masses", "method": {"name": "r²SCAN without spin–orbit coupling or phonons, as the bare bands' conductivity masses, averaged over each edge's carriers at 300 K", "program": "The DFT code and BoltzTraP2 26.3.1"}, "notes": ["A carrier's mass is the harmonic mean over directions.", "The distance to the next band is the least at one k-point, among the states within 0.1 eV of the edge.", "A density-of-states mass gives the effective density of states at 300 K, and can lie under the conductivity mass where a band isn't parabolic.", "The remaining notes are on the crystal's structure and ground state.", "In a wide-gap oxide of Ti, V, Nb, Ta, Mo or W, the gap in r²SCAN is typically 0 to 15% below the measured edge of absorption, by our tests."], "caution": "Some of these results are doubtful; see the notes after them.", "values": {"electron_mass_mₑ": 7.8, "electron_masses_by_direction_mₑ": {"in the ab plane": 6.7, "along c": 12}, "electron_density_of_states_mass_mₑ": 6.2, "effective_density_of_conduction_states_at_300_K_per_cm3": 3.9e+20, "conduction_bottom_at": "A", "distance_to_the_next_conduction_band_eV": 1.75, "hole_mass_mₑ": 4.5, "hole_masses_by_direction_mₑ": {"in the ab plane": 4.2, "along c": 5.1}, "hole_density_of_states_mass_mₑ": 13, "effective_density_of_valence_states_at_300_K_per_cm3": 1.2e+21, "valence_top_at": "M", "distance_to_the_next_valence_band_eV": 0.0}, "structure": {"cell": {"a": 5.951, "c": 7.659}, "sites": [["Rb", "1a", 0, 0, 0], ["Tl", "1b", 0, 0, 0.5], ["W", "2d", "1/3", "2/3", 0.2488], ["O", "2d", "1/3", "2/3", 0.0221], ["O", "6i", 0.1683, 0.8317, 0.3208]], "relaxed_in": "r²SCAN", "starting_structure": "a calculated one from the Open Quantum Materials Database"}, "ground_state": {"method": "r²SCAN", "program": "dft", "energy_above_hull_meV_per_atom": 59, "magnetic_order": "none"}, "notes_on_the_results": {"notes": ["The remaining notes are on the crystal's structure and ground state.", "Another structure of this formula, one built by analogy with a form of RbNdW₂O₈, in space group C2/c, lies 57 meV per atom below the crystal."], "on_the_method": {"known_error": "We have no test on bands as narrow as its electrons' and holes', whose masses depend strongly on the functional, and whose real carriers often hop as small polarons."}}, "run_times": {"this_property": ["r²SCAN single point with band energies, 2 runs (12 atoms, 48 k-points): 9 s (bands at 38 k-points) and 10 s (bands at 1 k-point) on 4 vCPUs.", "r²SCAN single point with band energies, 4 runs (12 atoms, 48 k-points): from 13 s to 20 s (both of those: bands at 320 k-points) on 16 vCPUs (Intel Xeon), summing to 67 s.", "BoltzTraP2, band interpolation and Boltzmann transport (12 atoms, 7 bands, 489 irreducible k-points): 4 s on 4 vCPUs (AMD EPYC).", "Together these used 19 vCPU-minutes."]}}